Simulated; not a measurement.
{"formula": "RbHSO4", "space_group": "Pc", "property": "point defect", "of": {"defect": "Sr on Rb's site", "site": ["Rb", "2a", 0.2508, 0.4184, 0.3296]}, "method": {"name": "DD-RSH-CAM supercell at one k-point, with the atoms held where r²SCAN left them after a search in PBEsol, and corrected for its size", "program": "VASP 6.6.1, with our DFT code for the band gap and the permittivities, and pydefect 0.10.1 for the correction", "known_error": "Seventeen donors' levels were 0.19 eV from measured ones on average, but the six deeper than 0.1 eV were 0.4 off and the worst 1.7."}, "notes": ["The exact exchange is cut off at 7.4 Å, the radius of a sphere of the supercell's volume, but the nearest images lie only 9.2 Å apart. A bond's or an ion's electrons spread over an Å or two, so they partly exchange with their own copies, which lowers the valence band, and can put a level in DD-RSH-CAM too high in the gap by perhaps 0.2 eV.", "The remaining notes are on the crystal's structure and ground state.", "The gap in r²SCAN is typically 20 to 30% too narrow, by our tests."], "caution": "Some of these results are doubtful; see the notes after them.", "values": {"stable_charges": null, "transition_levels": null}, "structure": {"cell": {"a": 14.347, "b": 4.585, "c": 14.774, "beta": 120.9}, "sites": [["Rb", "2a", 0, 0.0139, 0], ["Rb", "2a", 0.2508, 0.4184, 0.3296], ["Rb", "2a", 0.5001, 0.1557, 0.7511], ["Rb", "2a", 0.7466, 0.4088, 0.579], ["H", "2a", 0.0035, 0.4313, 0.3046], ["H", "2a", 0.246, 0.0214, 0.0222], ["H", "2a", 0.4974, 0.4032, 0.0653], ["H", "2a", 0.7553, 0.0144, 0.2772], ["S", "2a", 0.2527, 0.4548, 0.0855], ["S", "2a", 0.4991, 0.0201, 0.9874], ["S", "2a", 0.7475, 0.4455, 0.3338], ["S", "2a", 0.997, 0.0084, 0.743], ["O", "2a", 0.0398, 0.2364, 0.3313], ["O", "2a", 0.0908, 0.0946, 0.7362], ["O", "2a", 0.1567, 0.4726, 0.5906], ["O", "2a", 0.215, 0.2211, 0.9947], ["O", "2a", 0.2911, 0.2993, 0.5492], ["O", "2a", 0.3397, 0.3263, 0.1823], ["O", "2a", 0.4004, 0.0961, 0.8892], ["O", "2a", 0.4972, 0.1922, 0.0797], ["O", "2a", 0.5011, 0.2828, 0.5177], ["O", "2a", 0.5973, 0.1054, 0.9883], ["O", "2a", 0.6596, 0.3179, 0.3426], ["O", "2a", 0.7105, 0.3031, 0.7617], ["O", "2a", 0.7831, 0.2167, 0.2775], ["O", "2a", 0.8438, 0.4912, 0.9354], ["O", "2a", 0.9096, 0.1176, 0.146], ["O", "2a", 0.9586, 0.2433, 0.7838]], "relaxed_in": "r²SCAN", "starting_structure": "a calculated one from the Materials Project"}, "ground_state": {"method": "r²SCAN", "program": "our DFT code", "energy_above_hull_meV_per_atom": 0, "magnetic_order": "none"}, "notes_on_the_results": {"notes": ["Charges from +1 to −1 were calculated, in a supercell of 112 atoms whose images lie 9.2 Å apart. There, at one mean-value k-point, away from Γ, VASP relaxed 13 defect structures with PBEsol, and then, with r²SCAN, the best at each charge that the defect held. A relaxation stops, often at its first step in the second functional, once it is predicted to gain under 4 meV more in the first or 8 meV in the second, and that gain is counted. One that runs out of steps may have up to 50 meV left. The size correction (after Kumagai and Oba) uses a static permittivity of 4.5 to 5.7 by axis. Of three sites it is on the one that is lowest at a charge of +1, by 0.01 and 0.02 eV in PBEsol. Its other charges were started only there, and on another site its levels may differ. Of the four sites that Rb has, only three were calculated.", "VASP then ran DD-RSH-CAM on two of the defect's structures and on the perfect cell, with the atoms held. Those are the states that were stable in r²SCAN or might become so, and the hybrid hasn't tested any other charge. The valence-band top is the perfect cell's highest level, moved by r²SCAN's step from its k-point to the true top, and the gap of 10.8 eV is DD-RSH-CAM's by our DFT code. DD-RSH-CAM's share of exact exchange falls from 100% at short range to 46% at long range, which is the inverse of the crystal's electronic permittivity, and is half way between at 0.3 Å.", "Its levels in DD-RSH-CAM aren't settled, since the exact exchange reaches too far for a supercell of this shape.", "Counting from the valence-band top, the study from r²SCAN's energies, in HSE06's gap of 7.4 eV, has (+1/0) at 4.24 eV. That puts (+1/0) 3.13 eV below HSE06's conduction-band bottom. That study's energy at a charge of 0 isn't plain r²SCAN's, whose self-interaction tends to spread a carrier. The trapped electron's energy is taken from its orbital, as calculated in the same structure without that carrier.", "These further numbers aren't settled. By DD-RSH-CAM's own states, at +1 and 0, (+1/0) lies 1.97 eV below the conduction-band bottom."]}, "run_times": {"this_property": ["Our DFT code, r²SCAN DFPT permittivity and Born charges with their ground state (56 atoms, 15 k-points, further k-points of its own for the field's response): 1.7 min on 16 vCPUs (Intel Xeon).", "Our DFT code, RPA@r²SCAN dielectric matrix at one q-point with its ground state (56 atoms, 2 k-points, 3,479 empty bands, 100 eV screening cutoff): 12 min on 16 vCPUs (Intel Xeon).", "Our DFT code, DD-RSH-CAM single point (56 atoms, 12 k-points): 7.4 min on 32 vCPUs (Intel Xeon).", "Our DFT code, r²SCAN single point (56 atoms, 15 k-points): 24 s on 16 vCPUs (Intel Xeon).", "Our DFT code, HSE06 single point (56 atoms, 12 k-points): 4.9 min on 32 vCPUs (Intel Xeon).", "Our DFT code, r²SCAN single point with band energies (56 atoms, 36 k-points, bands at 4 k-points): 26 s on 16 vCPUs (AMD EPYC).", "Our DFT code, r²SCAN DFPT Γ-point phonons, permittivity and Born charges with their ground state (56 atoms, 15 k-points, further k-points of its own for the field's response): 13 min on 16 vCPUs (Intel Xeon).", "pydefect, finite-size charge corrections, 20 runs: 2 to 3 s each on 4 vCPUs, summing to 45 s.", "Its runs, timed or not, include those on the perfect crystal, and the semilocal search for the defect's structures."]}}